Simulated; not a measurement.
{"formula": "Sr3Fe2RhO9", "space_group": "P-3m1", "property": "orbital make-up of the electronic states", "method": {"name": "r²SCAN+U (U = 2.5 eV on Fe), with Löwdin's projections of the states", "program": "our DFT code", "known_error": "In our tests on eleven compounds of Cr to Ni, VASP's U, which acts on other orbitals than our DFT code's, gave the d states 1 to 9 points more of the valence edge, in one made the lowest empty state another band's, and moved the d states' centre up by up to 0.4 eV and the anion's p down by up to 0.6 in the five where those were compared, while another choice of orbitals often changes a share by 10 to 60% of itself."}, "notes": ["Our DFT code projects the states on free atoms' orbitals, made orthogonal by Löwdin's method, and our own script averages over energy, so counts and shares are approximate.", "A shell's centre is the mean energy of the middle 80% of its filled states, over all its element's atoms, and its marks are the means around their 10% and 90% points. Its count includes its share of the bonds, so a formally empty shell has one too.", "What a shell has below the lowest energy that is counted, as in the 2s bands of N, O and F, is left out, so its count can be short.", "Energies are from the valence-band top, and states are counted down to −12 eV. A shell may have gaps between its marks, so its centre is a mean and needn't be a level. Weight in a distant band can pull a mark far out, and the centre too.", "The U lowers the filled states of the shell that it acts on and raises the empty ones, so these figures depend on its size.", "The shares of the highest filled and the lowest empty state are means over any states that are degenerate with them. Those within 0.3 eV can differ, since a flatter band nearby can outweigh that state.", "The rest of the states lies in shells that aren't named, such as most elements' outer s, or in no orbital, as between the atoms. Most metals' empty p shells aren't projected on, so their neighbours' counts and shares take in part of that weight.", "The empty d shell of Sr is projected on for the shares, and not for the counts.", "The d shell of Sr is wide enough to take in part of the neighbours' states, so its weight in the filled states can be too high.", "The remaining notes are on the crystal's structure and ground state.", "r²SCAN+U can choose the wrong magnetic order, or give one to a crystal that really has none."], "caution": "The crystal's structure or ground state is in some doubt; see the notes after the results.", "values": {"filled_shells": {"Fe 3d": {"electrons_per_atom": 5.7, "centre_eV": -5.05, "lower_mark_eV": -6.6, "upper_mark_eV": -1.1}, "Rh 4d": {"electrons_per_atom": 6.5, "centre_eV": -4.94, "lower_mark_eV": -6.7, "upper_mark_eV": -0.9}, "O 2p": {"electrons_per_atom": 5.1, "centre_eV": -2.34, "lower_mark_eV": -5.6, "upper_mark_eV": -0.5}}, "shares_within_0.3_eV_of_the_valence_band_top_percent": {"O 2p": 82, "Fe 3d": 13, "Sr 4d": 1, "Rh 4d": 1, "the rest": 3}, "shares_within_0.3_eV_of_the_conduction_band_bottom_percent": {"O 2p": 48, "Rh 4d": 43, "Sr 4d": 4, "Fe 3d": 3, "the rest": 3}, "shares_of_the_highest_filled_state_percent": {"O 2p": 75, "Fe 3d": 22, "the rest": 3}, "shares_of_the_lowest_empty_state_percent": {"Rh 4d": 45, "O 2p": 43, "Fe 3d": 4, "Sr 4d": 1, "the rest": 7}}, "structure": {"cell": {"a": 5.558, "c": 6.814}, "sites": [["Sr", "1a", 0, 0, 0], ["Sr", "2d", "1/3", "2/3", 0.3305], ["Fe", "2d", "1/3", "2/3", 0.8491], ["Rh", "1b", 0, 0, 0.5], ["O", "3e", 0.5, 0, 0], ["O", "6i", 0.1639, 0.8361, 0.6618]], "relaxed_in": "r²SCAN+U (U = 2.5 eV on Fe)", "starting_structure": "a calculated one from the Alexandria database"}, "ground_state": {"method": "r²SCAN+U", "program": "our DFT code", "energy_above_hull_meV_per_atom": 13, "magnetic_order": "antiferromagnetic"}, "notes_on_the_results": {"notes": ["The remaining notes are on the crystal's structure and ground state.", "Against the structure on which the magnetic orders were first compared, the lowest one's relaxation shifts atoms by up to 0.07 Å.", "The electrons with a U may settle in several states, and this is the lowest that a search found in this cell.", "The crystal has moments on Rh, which has no U, and in our tests on such compounds so narrow a gap in r²SCAN+U was typically a seventh of HSE06's.", "The ground state leaves out spin–orbit coupling, which is strong on Rh, and can change or remove the moments, and with them the order and any gap."]}, "run_times": {"this_property": ["Our DFT code, r²SCAN+U single point with density of states, 2 runs (30 atoms, 108 k-points, 576-point k-mesh for the density of states, spin-polarised): 59 to 66 s each on 16 vCPUs (AMD EPYC).", "Of these, the runs added for the analysis of the shells (methods run: r²SCAN+U) used 16 vCPU-minutes.", "Of these, the runs added for the analysis of the band edges (methods run: r²SCAN+U) used 18 vCPU-minutes.", "A calculation may also rest on runs that weren't added for it."]}}